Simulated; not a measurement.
{"formula": "Be4Si2O7(OH)2", "space_group": "Cmc2_1", "property": "relaxed structure and ground state", "method": {"name": "r²SCAN+D3", "program": "dft", "in_general": "The crystal is relaxed with density functional theory in a plane-wave PAW code, using r²SCAN+D3, with spin. That is r²SCAN, a meta-GGA functional, with the D3(BJ) correction for dispersion forces. DFT starts from a learned potential's guess (PET-MAD or PET-OMat) where that lies near the starting structure, and from the starting structure too where the guess goes far. A few collinear magnetic orders are tried wherever a moment survives, and the relaxation keeps the starting symmetry unless such an order lowers it. All this is at 0 K, for perfectly ordered crystals, without zero-point energy, spin–orbit coupling or a Hubbard U. D3 adds an attraction between pairs of atoms, whose strength goes by their elements and their numbers of neighbours. It is used with Becke–Johnson damping and without its three-body term. D4 has one, but its pair terms differ too, since they depend on charges and have other fitted numbers. In the binding between layers, chains or molecules, that difference outweighed the triples in about half of 38 crystals that we compared. For some elements the pairs' strength can change abruptly with the number of neighbours, which put steps of up to 75 meV per atom in the energies of their measured crystals as we scaled the cells. Such steps turned up with Cr, Mn, Fe, Co, Ni, Ge, Mo, Tc, Ru, Pd, In, Sn, W, Re, Tl and Pb, though seldom with some of them."}, "values": {"volume_Å3_per_atom": 8.73, "density_g_per_cm3": 2.66, "formation_energy_eV_per_atom": -2.686, "band_gap_eV": 6.76, "least_direct_gap_eV": 6.95, "magnetic_order": "none"}, "structure": {"cell": {"a": 8.657, "b": 15.095, "c": 4.544}, "sites": [["Be", "8b", 0.1712, 0.0536, 0], ["Be", "8b", 0.1729, 0.2791, 0.4953], ["H", "4a", 0, 0.1362, 0.7882], ["H", "4a", 0, 0.1977, 0.2755], ["Si", "8b", 0.1744, 0.3865, 0.9967], ["O", "4a", 0, 0.092, 0.9425], ["O", "4a", 0, 0.2412, 0.4325], ["O", "4a", 0, 0.4186, 0.9308], ["O", "8b", 0.204, 0.29, 0.8464], ["O", "8b", 0.2055, 0.0432, 0.3512], ["O", "8b", 0.2071, 0.3762, 0.347]], "relaxed_in": "r²SCAN+D3", "starting_structure": "a measured one from the Crystallography Open Database", "before_relaxation": {"space_group": "Cmc2_1", "cell": {"a": 8.713, "b": 15.268, "c": 4.568}, "sites": [["Be", "8b", 0.1726, 0.0525, 0], ["Be", "8b", 0.1736, 0.2798, 0.4947], ["H", "4a", 0, 0.1325, 0.7968], ["H", "4a", 0, 0.2006, 0.2641], ["Si", "8b", 0.1749, 0.3859, 0.9978], ["O", "4a", 0, 0.0876, 0.9416], ["O", "4a", 0, 0.2447, 0.4315], ["O", "4a", 0, 0.4153, 0.9354], ["O", "8b", 0.2062, 0.2909, 0.845], ["O", "8b", 0.2095, 0.043, 0.3503], ["O", "8b", 0.2101, 0.3757, 0.3438]]}}, "measured": ["Measured at an unlisted temperature: a = 8.713 Å, b = 15.268 Å and c = 4.568 Å (Downs and Ross, American Mineralogist 72, 979, 1987; COD 9001104). The relaxed volume is 2.3% smaller. In the measured cell, the relaxed fractional coordinates put every atom within 0.07 Å of its measured place."], "notes_on_the_results": {"notes": ["Relaxed Be₄Si₂O₇(OH)₂: space group Cmc2_1, 34 atoms in the primitive cell, 8.73 Å³ per atom, 2.66 g/cm³", "Neighbours: Be1 and Be2 have 4 O at 1.61 to 1.65 Å [BeO₄ tetrahedron, angles 106 to 115°]. H1 has 1 O at 0.97 Å, and faces 1 O at 2.26 Å (O–H···O 179°). H2 has 1 O at 0.97 Å, and faces 1 O at 2.20 Å (O–H···O 176°). Si has 4 O (1 at 1.61, 1 at 1.62 and 2 at 1.63 Å) [SiO₄ tetrahedron]. O1 and O2 have 1 H at 0.97 Å and 2 Be at 1.61 to 1.63 Å (Be–O–Be 134°). O3 has 2 Si at 1.61 Å (139° apart). O4, O5 and O6 have 2 Be at 1.63 to 1.65 Å and 1 Si at 1.62 to 1.63 Å. The shortest Be–Si distance is 2.77 Å, Be–Be 2.78 Å and Si–Si 3.02 Å.", "Formation energy: −2.686 eV per atom, from hcp Be (space group P6_3/mmc), H₂ molecules, Si (space group Fd-3m) and O₂ molecules.", "Magnetism: no moments survive from a start with parallel spins.", "Band gap (r²SCAN+D3): 6.76 eV, indirect, from a point near k = (0.5, 0.17, 0.42) to Γ. The least direct gap is 6.95 eV, at Γ. Here k is in the reciprocal axes of the conventional cell."]}, "run_times": {"this_calculation": ["The learned potential PET-MAD, first guess at the structure, which DFT may not use (34 atoms): 13 s on 4 vCPUs (AMD EPYC).", "r²SCAN+D3 single point (34 atoms, 32 k-points, spin-polarised): 14 s on 4 vCPUs (AMD EPYC).", "r²SCAN+D3 single point (34 atoms, 120 k-points): 14 s on 16 vCPUs (Intel Xeon).", "r²SCAN+D3 relaxation (34 atoms, 32 k-points, 7 steps): 8 s on 16 vCPUs (AMD EPYC).", "r²SCAN+D3 single point with band energies, 2 runs (34 atoms, 32 k-points): 7 s (bands at 33 k-points) and 11 s (bands at 65 k-points) on 16 vCPUs (AMD EPYC).", "s-dftd3, D3 dispersion energies at several volumes (34 atoms): 1 s on 4 vCPUs (AMD EPYC).", "Together these used 13 vCPU-minutes."]}}